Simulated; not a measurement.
{"formula": "Sr3In2Sn4", "space_group": "C2/m", "property": "Bader charges", "method": {"name": "r²SCAN, with Bader's analysis of the density", "program": "our DFT code", "known_error": "In our tests on over 100 crystals, our DFT code's and VASP's mean charges of an element differed by 0.01 e in the median, and by about 0.3 e at most, in perchlorates, where our DFT code's match a calculation with all the electrons."}, "notes": ["Sites are numbered by element in the order of the structure's list, and are given only where an element's atoms differ by 0.05 e or more.", "A Bader charge is not an oxidation state: in a salt it's usually smaller, and in an alloy it also counts how the atoms share the space.", "Our own script averages the atoms' charges, and gives any maximum of the density on a bond between two like atoms of a non-metal or metalloid to those atoms.", "Electrons between the atoms, as in an electride, count as an atom's unless the density has a maximum there.", "The values leave out spin–orbit coupling."], "values": {"mean_charges_e": {"Sr": 1.38, "In": -0.14, "Sn": -0.96}, "charges_of_unlike_sites_e": {"Sn1": -0.9, "Sn2": -1.03}, "mean_basin_volumes_Å3": {"Sr": 21.6, "In": 29.5, "Sn": 43.0}}, "structure": {"cell": {"a": 17.736, "b": 4.63, "c": 7.726, "beta": 111.22}, "sites": [["Sr", "2a", 0, 0, 0], ["Sr", "4i", 0.1415, 0, 0.5895], ["In", "4i", 0.3338, 0, 0.0399], ["Sn", "4i", 0.2044, 0, 0.2096], ["Sn", "4i", 0.4993, 0, 0.6803]], "relaxed_in": "r²SCAN", "starting_structure": "a calculated one from the Alexandria database"}, "ground_state": {"method": "r²SCAN", "program": "our DFT code", "energy_above_hull_meV_per_atom": 62, "magnetic_order": "none"}, "notes_on_the_results": {"notes": ["The remaining notes are on the crystal's structure and ground state.", "Another structure of this formula, one from Alexandria in space group C2/m too but with its atoms arranged differently, lies 26 meV per atom below the crystal."]}, "run_times": {"this_property": ["Our DFT code, r²SCAN single point with Bader charges (9 atoms, 405 k-points): 20 s on 16 vCPUs (Intel Xeon)."]}}